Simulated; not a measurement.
{"formula": "Cs3AgMg2Cl8", "space_group": "P-3m1", "property": "orbital make-up of the electronic states", "method": {"name": "r²SCAN+rVV10, with Löwdin's projections of the states", "program": "our DFT code", "known_error": "In our tests on 61 crystals, our DFT code and VASP agreed within 0.05 eV on a centre and 1 point on a share nine times in ten, but another choice of orbitals often changes a share by 10 to 60% of itself, and typically moves a centre by 0.1 eV, or by 0.3 for an early metal's d and 0.7 for a metal's p."}, "notes": ["Our DFT code projects the states on free atoms' orbitals, made orthogonal by Löwdin's method, and our own script averages over energy, so counts and shares are approximate.", "A shell's centre is the mean energy of the middle 80% of its filled states, over all its element's atoms, and its marks are the means around their 10% and 90% points. Its count includes its share of the bonds, so a formally empty shell has one too.", "Energies are from the valence-band top, and states are counted down to −12 eV, or −17 for Cs 5p and Cl 3p. A shell may have gaps between its marks, so its centre is a mean and needn't be a level. Weight in a distant band can pull a mark far out, and the centre too.", "The shares of the highest filled and the lowest empty state are means over any states that are degenerate with them. Those within 0.3 eV can differ, since a flatter band nearby can outweigh that state.", "The empty d shell of Cs isn't projected on, so the other atoms' shares take in part of that weight.", "These states are calculated without spin–orbit coupling, which would split Cs 5p.", "The remaining notes are on the crystal's structure and ground state.", "r²SCAN+rVV10 puts Cu's and Ag's filled d levels too high, so such a compound's gap is typically 1 to 2 eV too narrow, and can close."], "caution": "Some of these results are doubtful; see the notes after them.", "values": {"filled_shells": {"Cs 5p": {"electrons_per_atom": 6.0, "centre_eV": -6.6, "lower_mark_eV": -6.7, "upper_mark_eV": -6.4}, "Ag 4d": {"electrons_per_atom": 9.9, "centre_eV": -1.3, "lower_mark_eV": -3.0, "upper_mark_eV": -0.1}, "Cl 3p": {"electrons_per_atom": 5.8, "centre_eV": -1.79, "lower_mark_eV": -3.3, "upper_mark_eV": -0.9}}, "shares_within_0.3_eV_of_the_valence_band_top_percent": {"Ag 4d": 57, "Cl 3p": 39, "the rest": 4}, "shares_within_0.3_eV_of_the_conduction_band_bottom_percent": {"Cl 3p": 5, "the rest": 95}, "shares_of_the_highest_filled_state_percent": {"Ag 4d": 56, "Cl 3p": 42, "the rest": 2}, "shares_of_the_lowest_empty_state_percent": {"Cl 3p": 3, "the rest": 97}}, "structure": {"cell": {"a": 7.236, "c": 9.545}, "sites": [["Cs", "1a", 0, 0, 0], ["Cs", "2d", "1/3", "2/3", 0.3767], ["Ag", "1b", 0, 0, 0.5], ["Mg", "2d", "1/3", "2/3", 0.7918], ["Cl", "2d", "1/3", "2/3", 0.0306], ["Cl", "6i", 0.1648, 0.8352, 0.6864]], "relaxed_in": "r²SCAN+rVV10", "starting_structure": "a calculated one from the Alexandria database"}, "ground_state": {"method": "r²SCAN+rVV10", "program": "our DFT code", "energy_above_hull_meV_per_atom": 59, "magnetic_order": "none"}, "notes_on_the_results": {"notes": ["The highest energy at which Cs 5p holds most of the states is −6.47 eV, and the next band begins 2.20 eV above that.", "The rest of the states lies in shells that aren't named, such as most elements' outer s, or in no orbital, as between the atoms. At the conduction-band bottom it is so large that the named shells are a poor description. Most metals' empty p shells aren't projected on, so their neighbours' counts and shares take in part of that weight."]}, "run_times": {"this_property": ["Our DFT code, r²SCAN+rVV10 single point with density of states (14 atoms, 48 k-points, 486-point k-mesh for the density of states): 23 s on 16 vCPUs (Intel Xeon)."]}}